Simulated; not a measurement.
{"formula": "Ba4P", "space_group": "Cm", "property": "magnetic ground state among collinear orders", "method": {"name": "r²SCAN+rVV10", "program": "dft", "known_error": "On metals with no moment on V to Ni or in an f shell in our tests, it told rightly whether a magnet has a net moment or is an antiferromagnet in 4 of 7, gave moments to 7 of 18 that have no magnetic order, and made weak magnets' moments several times too large. Its competing phases and elements may have used any of our builds. Put on one zero, their energies agreed within 0.13 meV per atom in nine of ten, but about one magnetic run in fifty ended in another state."}, "notes": ["The moments are spins alone, and a site's is that within a sphere whose radius is about 0.4 of its atom's shortest bond.", "A label such as Ba2 counts that element's sites, in the structure's order.", "The polarisation is averaged over about 0.1 eV.", "The crystal's structure is within 0.1 Å of space group C2/m.", "This is the lowest state found from 13 collinear starts."], "caution": "Some of these results are doubtful; see the notes after them.", "values": {"magnetic_order": "ferromagnetic", "kind_of_order_is_decided_in_this_method": false, "net_moment_μB_per_formula_unit": 0.59, "magnetisation_T": 0.028, "site_moments_μB": {"Ba2": 0.09, "Ba4": 0.06}, "spin_polarisation_at_fermi_level_percent": 8}, "structure": {"cell": {"a": 15.744, "b": 4.078, "c": 9.538, "beta": 127.09}, "sites": [["Ba", "2a", 0, 0, 0], ["Ba", "2a", 0.0369, 0, 0.5664], ["Ba", "2a", 0.2237, 0, 0.4626], ["Ba", "2a", 0.8116, 0, 0.0997], ["P", "2a", 0.5178, 0, 0.283]], "relaxed_in": "r²SCAN+rVV10", "starting_structure": "a calculated one from the Alexandria database"}, "ground_state": {"method": "r²SCAN+rVV10", "program": "dft", "energy_above_hull_meV_per_atom": 38}, "notes_on_the_results": {"notes": ["Its moments are too faint for the states to be ranked, so the kind of order isn't decided.", "The crystal's relaxation moved far from the starting structure.", "The crystal's relaxation began in space group I4/m with 5 atoms in the primitive cell, and didn't keep that symmetry.", "DFT often gives a metal weak moments that the real one lacks, so this one's may not be real."]}}